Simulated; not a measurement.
{"subject": "A step of wet etching: the Si–Si bond of Si(OH)₃–Si(SiH₃)(GeH₃)₂, attacked in water by H₂O₂, as an oxidant, with 3 further water molecules", "context": "The cluster is a free molecule that stands for one site of SiGe, with no lattice to hold it. The etchant is met in peroxide baths. Clusters and etchants are crossed systematically, so this needn't be a workable etch, and one step's rate isn't a film's etch rate.", "cluster_smiles": "O[Si:1](O)(O)[Si:2]([SiH3])([GeH3])[GeH3]", "etchant_smiles": "[OH:3][OH:4]", "numbered_atoms": "1 is the centre, 2 leaves it, and 3 or an atom like it attacks, and parts from 4. Protons on N, O, S and halogens are free to move, so the names are of the starting forms.", "total_charge": 0, "method": {"search": "A learned potential (OrbMol-v2), with a correction for the solvent that we fitted to DFT, searched at random for the complexes, intermediates and saddles, with protons passing directly or by way of the other molecules. It kept only paths on which the named etchant breaks the named bond, though a water may bind the centre too, and which leave the cluster's other bonds whole. So an attack by another of the molecules, on another bond or on a capping group may be faster. Most of that search ran on a quicker network that we taught to copy the potential, which then refined the lowest. All structures are closed shells, so no path by way of radicals, or of the solid's own electrons and holes, was searched.", "structures_and_vibrations": "B3LYP-D4 in PySCF, in a C-PCM continuum of water with SMD's radii (but at least 2 Å for metals), then converged the lowest candidates, followed each saddle downhill to both its ends by relaxations in short steps, and gave the vibrations, by differences of its forces. Its basis is def2-SVP on H to F, and def2-TZVP on heavier atoms without the main groups' f functions, with diffuse functions on N, chalcogens and halogens. Every structure, vibration and energy here is from DFT or beyond. ", "energies": "Final energies are single points by PySCF, in the def2-TZVPD basis with density fitting, in SMD's continuum of water at 25 °C, with SMD18's radii for Br and I and at least 2 Å for each metal. Elements past Kr have def2's scalar-relativistic core potentials, and there is no other relativity, no spin–orbit coupling and no counterpoise correction. The second continuum is C-PCM, with 1.2 times the van der Waals radii (1.32 Å for H, and at least 2.4 Å for metals) and no surface tensions. The values in a vacuum are on the same structures. There most ions with two or more negative charges don't bind their last electrons, which only the basis holds in. CCSD(T) is a composite estimate of its basis limit in a vacuum, with ωB97M-V's solvation energy added: Hartree–Fock in quadruple zeta, MP2's correlation extrapolated from triple and quadruple zeta (both by PySCF), and Psi4's DLPNO-CCSD(T) less its local MP2 in triple zeta, with its normal cut-offs, but for a tight one on pairs and looser ones on triples. The bases are jun-cc-pV(n+d)Z for H, B to F and Al to Cl, cc-pwCVnZ for the d block, and aug-cc-pwCVnZ less its highest diffuse shell for the heavier p block, with core potentials from Cu on. The d block's outer cores and the heavier p block's d shells are correlated, and other cores are frozen. On 14 small reactions of ours, the local approximation was 0.014 eV (0.6% of their mean size) from canonical CCSD(T) on average, and at most 0.04 eV (3%), and bound every complex a little too weakly.", "charges_and_bond_orders": "Charges, Wiberg's bond orders (both in intrinsic atomic orbitals) and frontier levels are ωB97M-V's in SMD. Atoms are numbered by their lines in that point's own structure, and angles are in degrees.", "free_energies": "A free energy adds to each method's energy the zero-point and thermal terms of a rigid rotor and harmonic oscillator, with Grimme's free-rotor entropy for soft modes, at 1 mol/L. Each state is the lowest arrangement that was found for it, with no symmetry number or entropy of conformers, so values are for one bond. Changes of conformer and of hydrogen bonds, the moves of protons away from an intermediate's centre or within the reactants' and products' complexes, and a metal's uptake of water are all taken to be fast.", "barriers_and_rates": "The barrier is the largest rise in free energy along the path, from the separate reactants, their complex, or any intermediate that is reached before that rise's top. B3LYP-D4, with estimated thermal terms, judges which minima off the path are so reached. But where such a minimum seemed deep enough to raise the barrier, and its way in lay within about 30 kJ/mol of that top, ωB97M-V at 25 °C settles it for all methods. Every method's barrier is along the path that is lowest by ωB97M-V, which needn't be its own lowest. Rates are Eyring's, with no tunnelling or recrossing. The continuum is that of pure water at 25 °C at every temperature, which is a rough stand-in for a hot or concentrated bath, and its own entropy is counted in the energy. Bringing molecules together costs a gas's entropy here, so a barrier from the separate reactants probably grows too fast with temperature, by roughly 15 kJ/mol in 100 K, and these rates give no reliable activation energy."}, "known_errors": "These calculations missed their check against measurements, in every method. On 31 measured rates of molecules in water, ωB97M-V's barriers are 13 kJ/mol (17%) off on average, which is over a hundredfold in rate. It orders 49 of 53 clearly different pairs of molecules' rates rightly, but its differences are about as far off as the measured ones are large. Against 19 etch rates of Si, Ge and their compounds, each taken as one site's barrier, it's 27 kJ/mol (30%) off, and orders only 16 of 21 clear pairs rightly, so it doesn't predict selectivities. Its 22 activation energies are 30 kJ/mol (51%) too low on average. No molecule tested an oxidation, fluoride's attack on Si, or any bond of Si or Ge but Si–O, and nothing tested HfO₂, ZrO₂, a low-k film or any III–V compound but AlN. For Si–Si and Si–H bonds, ωB97M-V's barriers are 4 kJ/mol (5%) off on average against five etch rates of silicon, in baths with no oxidant. In our oxidations by peroxides, ωB97M-V is on average 14 kJ/mol (about 12% of the barrier) above CCSD(T) at 100 highest saddles whose O–O is over 1.7 Å, by up to 49, but on average level with it at 292 shorter ones. So a barrier with a long O–O is probably too high, and its choice between two mechanisms with unlike O–O lengths is unreliable. The products' complex is the lowest oxidised form that was found, which may lie further steps beyond the last saddle. In our own tests, three new searches in place of the one, with an earlier and less thorough way of following them up, moved 102 barriers by 4 kJ/mol (6%) on average, 13 of them by over 10, and by at most 26. Converging and vibrating the structures again in a triple-zeta basis on every atom moved 21 smaller cases' barriers by 1.2 kJ/mol (1.4%) on average, and by at most 4. The forces leave out the grid's response. Adding it, on a finer grid, moved 34 structures' free energies by 0.3 kJ/mol on average (0.4% of a typical barrier), and by at most 3.", "separate_reactants": {"about": "The zero of every level is the cluster alone at 1 mol/L, and the etchant together with its waters at 1 mol/L, each in the continuum.", "cluster": {"centre": "Si2", "centre's_charge": 1.59, "centre's_neighbours": [{"atoms": "Si2–Si5", "group": "Si(Ge)(Ge)(Si), which leaves", "length_ang": 2.329, "bond_order": 0.88, "charge": -0.2}, {"atoms": "Si2–O1", "group": "OH", "length_ang": 1.65, "bond_order": 0.74, "charge": -0.91, "hydrogen_bonds_accepted": 0, "angle_from_the_leaving_atom": 114}, {"atoms": "Si2–O3", "group": "OH", "length_ang": 1.65, "bond_order": 0.74, "charge": -0.91, "hydrogen_bonds_accepted": 0, "angle_from_the_leaving_atom": 114}, {"atoms": "Si2–O4", "group": "OH", "length_ang": 1.65, "bond_order": 0.76, "charge": -0.91, "hydrogen_bonds_accepted": 0, "angle_from_the_leaving_atom": 106}], "highest_filled_eV": -9.524, "lowest_empty_eV": 0.748, "imaginary_modes_counted_as_real_per_cm": ["32i"]}, "etchant_with_its_waters": {"molecules": "H₂O₂ + 3 H₂O", "highest_filled_eV": -10.452}}, "mechanism": "oxidation in several steps", "lowest_path_found": [{"point": "the reactants' complex", "molecules": "Ge₂Si₃H₁₂O₃ + H₂O₂ + 3 H₂O", "free_energy_at_25_C_kJ_per_mol": {"ωB97M-V": 13.2, "PBE0-D3(BJ)": 6.0, "r²SCAN-D4": 6.8, "LC-ωPBE-D3(BJ)": 13.9, "ωB97M-V in C-PCM": 19.8}, "energy_without_thermal_terms_by_ωB97M-V_kJ_per_mol": -50.0, "centre": "Si2", "centre's_charge": 1.6, "centre's_neighbours": [{"atoms": "Si2–Si5", "group": "Si(Ge)(Ge)(Si), which leaves", "length_ang": 2.34, "bond_order": 0.86, "charge": -0.23}, {"atoms": "Si2–O1", "group": "OH", "length_ang": 1.643, "bond_order": 0.75, "charge": -0.9, "hydrogen_bonds_accepted": 1, "angle_from_the_leaving_atom": 114}, {"atoms": "Si2–O3", "group": "OH", "length_ang": 1.641, "bond_order": 0.76, "charge": -0.93, "hydrogen_bonds_accepted": 0, "angle_from_the_leaving_atom": 112}, {"atoms": "Si2–O4", "group": "OH", "length_ang": 1.652, "bond_order": 0.74, "charge": -0.91, "hydrogen_bonds_accepted": 0, "angle_from_the_leaving_atom": 110}], "imaginary_modes_counted_as_real_per_cm": ["2i"]}, {"point": "saddle 1", "what": "Between the two ends of its descents, Si2–O10 forms and H27 moves from O10 to O11.", "unstable_mode_per_cm": "501i", "that_mode_mostly_changes": ["O10–H27", "O11–H27"], "free_energy_at_25_C_kJ_per_mol": {"ωB97M-V": 69.6, "PBE0-D3(BJ)": 67.6, "r²SCAN-D4": 55.5, "LC-ωPBE-D3(BJ)": 71.3, "ωB97M-V in C-PCM": 80.4}, "energy_without_thermal_terms_by_ωB97M-V_kJ_per_mol": 4.2, "centre": "Si2", "centre's_charge": 1.56, "centre's_neighbours": [{"atoms": "Si2–Si5", "group": "Si(Ge)(Ge)(Si), which leaves", "length_ang": 2.359, "bond_order": 0.83, "charge": -0.19}, {"atoms": "Si2–O1", "group": "OH", "length_ang": 1.718, "bond_order": 0.62, "charge": -0.94, "hydrogen_bonds_accepted": 0, "angle_from_the_leaving_atom": 98}, {"atoms": "Si2–O3", "group": "OH", "length_ang": 1.694, "bond_order": 0.67, "charge": -0.87, "hydrogen_bonds_accepted": 1, "angle_from_the_leaving_atom": 123}, {"atoms": "Si2–O4", "group": "OH", "length_ang": 1.672, "bond_order": 0.72, "charge": -0.91, "hydrogen_bonds_accepted": 0, "angle_from_the_leaving_atom": 117}, {"atoms": "Si2–O10", "group": "O(O)", "length_ang": 2.017, "bond_order": 0.35, "charge": -0.46, "hydrogen_bonds_accepted": 1, "angle_from_the_leaving_atom": 84}], "other_changing_bonds": [{"atoms": "O10–H27", "length_ang": 1.261, "bond_order": 0.37}, {"atoms": "O11–H27", "length_ang": 1.165, "bond_order": 0.47}]}, {"point": "intermediate 1", "what": "an adduct", "molecules": "Ge₂Si₃H₁₃O₅⁻ + H₃O⁺ + 2 H₂O", "free_energy_at_25_C_kJ_per_mol": {"ωB97M-V": 69.6, "PBE0-D3(BJ)": 65.2, "r²SCAN-D4": 53.7, "LC-ωPBE-D3(BJ)": 73.6, "ωB97M-V in C-PCM": 82.2}, "energy_without_thermal_terms_by_ωB97M-V_kJ_per_mol": 1.4, "centre": "Si2", "centre's_charge": 1.58, "centre's_neighbours": [{"atoms": "Si2–Si5", "group": "Si(Ge)(Ge)(Si), which leaves", "length_ang": 2.378, "bond_order": 0.79, "charge": -0.18}, {"atoms": "Si2–O1", "group": "OH", "length_ang": 1.79, "bond_order": 0.5, "charge": -0.84, "hydrogen_bonds_accepted": 1, "angle_from_the_leaving_atom": 94}, {"atoms": "Si2–O3", "group": "OH", "length_ang": 1.684, "bond_order": 0.71, "charge": -0.92, "hydrogen_bonds_accepted": 0, "angle_from_the_leaving_atom": 122}, {"atoms": "Si2–O4", "group": "OH", "length_ang": 1.695, "bond_order": 0.67, "charge": -0.88, "hydrogen_bonds_accepted": 1, "angle_from_the_leaving_atom": 121}, {"atoms": "Si2–O9", "group": "O(O)", "length_ang": 1.809, "bond_order": 0.53, "charge": -0.57, "hydrogen_bonds_accepted": 0, "angle_from_the_leaving_atom": 81}], "imaginary_modes_counted_as_real_per_cm": ["52i"]}, {"point": "saddle 2", "what": "Between the two ends of its descents, Si5–O9 forms, Si2–Si5 breaks, O9–O10 breaks, H29 moves from O11 to O10 and H33 moves from O13 to O11.", "unstable_mode_per_cm": "423i", "that_mode_mostly_changes": ["O9–O10", "Si5–O9"], "free_energy_at_25_C_kJ_per_mol": {"ωB97M-V": 95.4, "PBE0-D3(BJ)": 82.4, "r²SCAN-D4": 50.6, "LC-ωPBE-D3(BJ)": 116.8, "ωB97M-V in C-PCM": 100.2}, "energy_without_thermal_terms_by_ωB97M-V_kJ_per_mol": 31.1, "centre": "Si2", "centre's_charge": 1.65, "centre's_neighbours": [{"atoms": "Si2–Si5", "group": "Si(Ge)(Ge)(Si), which leaves", "length_ang": 2.458, "bond_order": 0.62, "charge": -0.12}, {"atoms": "Si2–O1", "group": "OH", "length_ang": 1.683, "bond_order": 0.7, "charge": -0.93, "hydrogen_bonds_accepted": 0, "angle_from_the_leaving_atom": 136}, {"atoms": "Si2–O3", "group": "OH", "length_ang": 1.706, "bond_order": 0.61, "charge": -0.85, "hydrogen_bonds_accepted": 1, "angle_from_the_leaving_atom": 113}, {"atoms": "Si2–O4", "group": "OH", "length_ang": 1.709, "bond_order": 0.63, "charge": -0.94, "hydrogen_bonds_accepted": 0, "angle_from_the_leaving_atom": 89}, {"atoms": "Si2–O9", "group": "O(O)", "length_ang": 1.737, "bond_order": 0.6, "charge": -0.58, "hydrogen_bonds_accepted": 0, "angle_from_the_leaving_atom": 70}], "other_changing_bonds": [{"atoms": "Si5–O9", "length_ang": 2.476, "bond_order": 0.17}, {"atoms": "O9–O10", "length_ang": 1.639, "bond_order": 0.78}, {"atoms": "O11–H33", "length_ang": 1.51, "bond_order": 0.2}, {"atoms": "O13–H33", "length_ang": 1.036, "bond_order": 0.63}]}, {"point": "the products' complex", "molecules": "Ge₂Si₃H₁₂O₄ + 4 H₂O", "free_energy_at_25_C_kJ_per_mol": {"ωB97M-V": -505.9, "PBE0-D3(BJ)": -485.8, "r²SCAN-D4": -499.7, "LC-ωPBE-D3(BJ)": -494.9, "ωB97M-V in C-PCM": -498.9}, "energy_without_thermal_terms_by_ωB97M-V_kJ_per_mol": -573.2, "centre": "Si2", "centre's_charge": 1.93, "centre's_neighbours": [{"atoms": "Si2–Si5", "group": "Si(Ge)(Ge)(O)(Si), which leaves", "length_ang": 3.167, "bond_order": 0, "charge": 0.59}, {"atoms": "Si2–O1", "group": "OH", "length_ang": 1.623, "bond_order": 0.79, "charge": -0.94, "hydrogen_bonds_accepted": 0}, {"atoms": "Si2–O3", "group": "OH", "length_ang": 1.647, "bond_order": 0.71, "charge": -0.91, "hydrogen_bonds_accepted": 1}, {"atoms": "Si2–O4", "group": "OH", "length_ang": 1.63, "bond_order": 0.77, "charge": -0.94, "hydrogen_bonds_accepted": 0}, {"atoms": "Si2–O9", "group": "O(Si)", "length_ang": 1.632, "bond_order": 0.71, "charge": -1.0, "hydrogen_bonds_accepted": 0}]}], "barrier": {"at_25_C_kJ_per_mol": {"ωB97M-V": 95.4, "PBE0-D3(BJ)": 82.4, "r²SCAN-D4": 55.5, "LC-ωPBE-D3(BJ)": 116.8, "ωB97M-V in C-PCM": 100.2}, "range_over_the_methods_kJ_per_mol": 61.3, "that_range_as_percent_of_ωB97M-V's_barrier": 64, "by_ωB97M-V_it_runs": "from the separate reactants to saddle 2", "its_parts_by_ωB97M-V_kJ_per_mol": {"energy_in_a_vacuum": -16.3, "the_continuum": 47.3, "zero_point_energy": 3.9, "thermal_enthalpy": -4.3, "minus_T_times_entropy": 64.8}, "the_same_rise_by_the_structures'_B3LYP-D4_kJ_per_mol": 86.4}, "rates": [{"celsius": 25, "barrier_by_ωB97M-V_kJ_per_mol": 95.4, "log10_of_the_rate_per_second_with_1_mol_per_L_of_etchant": {"ωB97M-V": -3.9, "PBE0-D3(BJ)": -1.6, "r²SCAN-D4": 3.1, "LC-ωPBE-D3(BJ)": -7.7, "ωB97M-V in C-PCM": -4.8}, "log10_of_the_dilute_rate_constant_from_the_separate_reactants_by_ωB97M-V_L_per_mol_s": -3.9}, {"celsius": 80, "barrier_by_ωB97M-V_kJ_per_mol": 107.6, "log10_of_the_rate_per_second_with_1_mol_per_L_of_etchant": {"ωB97M-V": -3.0, "PBE0-D3(BJ)": -1.1, "r²SCAN-D4": 2.9, "LC-ωPBE-D3(BJ)": -6.2, "ωB97M-V in C-PCM": -3.7}}], "net_reaction": {"about": "That bond's reaction with the neutral reagent, between separate molecules in the continuum with no explicit water, each at 1 mol/L but for water, which is pure. The path's own products may differ from these, as by taking up water. Against eight measured equilibria, ωB97M-V's net reactions are 28 kJ/mol (109%) too favourable for the four in which HF replaces a borate's OH, and 6 (47%) off on average for the rest.", "smiles": "OO + O[Si](O)(O)[Si]([SiH3])([GeH3])[GeH3] >> O + O[Si](O)(O)O[Si]([SiH3])([GeH3])[GeH3]", "free_energy_at_25_C_kJ_per_mol": {"ωB97M-V": -512.5, "PBE0-D3(BJ)": -487.4, "r²SCAN-D4": -502.1, "LC-ωPBE-D3(BJ)": -501.4, "CCSD(T)": -522.4, "ωB97M-V in C-PCM": -510.7}, "energy_without_thermal_terms_by_ωB97M-V_kJ_per_mol": -528.8}, "other_saddles_or_held_points": {"about": "These are the structures' own B3LYP-D4 energies, with no thermal terms, above the reactants' complex. None is on the paths above.", "list": [{"between": ["intermediate 1", "an adduct"], "is_a_saddle": true, "energy_kJ_per_mol": 65.6, "changing_bonds_ang": ["O–H 1.25", "O–H 1.17"]}, {"between": ["the products' complex", "an adduct"], "is_a_saddle": true, "energy_kJ_per_mol": 80.3, "changing_bonds_ang": ["O–H 1.75", "Si–O 1.84", "Si–Si 2.47", "O–H 1.06", "Si–O 2.39", "O–O 1.72", "O–H 1.43"]}, {"between": ["the reactants' complex", "the products' complex"], "is_a_saddle": true, "energy_kJ_per_mol": 94.9, "changing_bonds_ang": ["Si–Si 2.47", "Si–O 2.53", "O–O 1.65", "O–H 1.42", "O–H 1.45", "O–H 1.06", "O–H 1.07"]}]}, "starts_in_the_search": 8065, "series": ["Si(OH)₃ bound to a larger piece of Si or SiGe, in which what changes is the group that leaves", "Si(OH)₃–Si(SiH₃)(GeH₃)₂ with each etchant"], "structures_ang": {"the separate cluster": ["O 2.295 1.696 -0.668", "Si 1.050 1.460 0.389", "O 1.892 1.345 1.803", "O 0.004 2.736 0.398", "Si -0.239 -0.419 -0.098", "Si 1.203 -2.253 -0.294", "Ge -1.801 -0.771 1.679", "Ge -1.390 -0.039 -2.160", "H 2.082 1.806 -1.607", "H 1.396 1.192 2.622", "H 0.343 3.627 0.582", "H 1.978 -2.443 0.961", "H 2.163 -2.046 -1.411", "H 0.435 -3.497 -0.563", "H -1.061 -0.944 3.022", "H -2.755 0.435 1.801", "H -2.645 -2.037 1.421", "H -0.389 0.322 -3.277", "H -2.169 -1.298 -2.593", "H -2.391 1.125 -2.009"], "the reactants' complex": ["O 1.834 1.045 -0.157", "Si 0.496 1.304 -1.074", "O -0.343 2.560 -0.433", "O 1.045 1.811 -2.548", "Si -0.852 -0.593 -1.321", "Si -1.514 -1.521 0.722", "Ge 0.248 -2.257 -2.644", "Ge -2.802 0.137 -2.506", "O 1.091 1.259 3.035", "O 1.980 2.129 2.310", "O 2.085 -1.322 2.872", "O -1.271 2.238 2.122", "O 2.842 -1.341 0.260", "H 2.223 0.119 -0.072", "H -0.724 2.461 0.473", "H 0.393 2.019 -3.234", "H -2.202 -0.511 1.570", "H -0.349 -2.051 1.477", "H -2.462 -2.642 0.485", "H 1.401 -2.931 -1.868", "H -0.747 -3.362 -3.055", "H 0.835 -1.632 -3.926", "H -3.626 1.122 -1.650", "H -3.708 -1.055 -2.878", "H -2.396 0.859 -3.809", "H 0.189 1.577 2.761", "H 1.971 1.740 1.394", "H 1.362 -1.951 3.023", "H 1.661 -0.435 2.931", "H -1.553 3.058 2.559", "H -2.028 1.633 2.199", "H 2.356 -2.027 -0.225", "H 2.564 -1.437 1.208"], "saddle 1": ["O -2.490 -0.353 1.957", "Si -1.870 -0.497 0.361", "O -2.493 1.011 -0.095", "O -2.753 -1.858 -0.042", "Si 0.396 -0.817 0.938", "Si 1.661 -2.027 -0.619", "Ge 0.463 -2.159 2.926", "Ge 1.445 1.239 1.567", "O -2.234 -0.289 -2.507", "O -1.172 -0.489 -1.531", "O 0.262 1.278 -2.349", "O 2.909 1.313 -2.058", "O -0.932 3.114 -0.901", "H -2.520 -1.170 2.474", "H -3.129 1.362 0.548", "H -2.603 -2.197 -0.937", "H 1.027 -3.358 -0.827", "H 3.036 -2.265 -0.101", "H 1.784 -1.374 -1.946", "H -0.430 -3.413 2.791", "H -0.026 -1.369 4.160", "H 1.902 -2.642 3.220", "H 0.596 1.944 2.648", "H 1.618 2.226 0.395", "H 2.845 0.977 2.168", "H -2.724 0.459 -2.108", "H -0.350 0.387 -1.914", "H -0.083 2.079 -1.846", "H 1.248 1.219 -2.191", "H 3.347 0.502 -2.362", "H 3.150 1.386 -1.120", "H -0.358 3.369 -0.162", "H -1.522 2.410 -0.536"], "intermediate 1": ["O 0.342 -2.062 0.315", "Si -0.361 -0.926 1.506", "O 0.340 -1.796 2.766", "O -1.896 -1.432 0.994", "Si 0.701 0.975 0.551", "Si 0.993 2.767 2.030", "Ge -0.685 1.840 -1.199", "Ge 2.864 0.521 -0.373", "O -1.050 0.347 2.591", "O -2.137 -0.152 3.466", "O 1.128 -0.840 -3.614", "O -2.724 -1.427 -1.585", "O -0.352 -2.327 -2.045", "H 1.298 -2.188 0.402", "H 0.236 -1.370 3.629", "H -2.595 -1.051 1.550", "H 1.888 3.810 1.451", "H -0.296 3.433 2.361", "H 1.617 2.321 3.307", "H -0.872 0.859 -2.376", "H -2.096 2.163 -0.654", "H -0.108 3.150 -1.785", "H 3.323 1.646 -1.329", "H 3.932 0.407 0.740", "H 2.904 -0.804 -1.170", "H 0.206 -1.736 -2.648", "H -2.737 0.613 3.468", "H 2.002 -0.758 -3.197", "H 0.767 0.062 -3.600", "H -2.500 -1.370 -0.619", "H -2.815 -0.507 -1.879", "H -1.304 -1.961 -2.021", "H -0.010 -2.204 -1.035"], "saddle 2": ["O 1.564 -2.893 0.950", "Si 0.740 -1.716 0.071", "O -0.912 -2.128 -0.038", "O 1.274 -2.295 -1.447", "Si 1.212 0.571 -0.697", "Si 0.436 2.383 0.552", "Ge 0.347 0.792 -2.922", "Ge 3.587 0.806 -0.871", "O 0.566 -0.598 1.388", "O 0.188 -1.246 2.845", "O -2.107 0.115 3.005", "O -3.148 1.265 -1.002", "O -2.853 -0.668 0.704", "H 1.427 -2.786 1.905", "H -1.142 -2.697 -0.788", "H 1.557 -3.222 -1.448", "H 1.187 2.499 1.833", "H 0.589 3.682 -0.164", "H -1.006 2.237 0.889", "H 0.482 2.237 -3.461", "H 1.055 -0.146 -3.925", "H -1.162 0.440 -2.978", "H 4.005 2.181 -1.445", "H 4.259 0.671 0.516", "H 4.198 -0.279 -1.786", "H -2.066 -1.254 0.385", "H 0.901 -0.839 3.365", "H -1.898 1.062 3.004", "H -1.225 -0.352 3.043", "H -2.493 1.155 -1.713", "H -4.010 1.218 -1.448", "H -2.964 0.098 0.046", "H -2.587 -0.291 1.632"], "the products' complex": ["O -1.996 0.786 2.253", "Si -1.744 0.437 0.688", "O -1.061 1.748 -0.038", "O -3.200 0.062 0.059", "Si 0.771 -1.399 0.112", "Si 1.360 -3.005 1.720", "Ge 2.399 0.361 0.122", "Ge 0.693 -2.395 -2.070", "O -0.740 -0.836 0.500", "O 0.248 1.641 3.468", "O 0.488 3.478 1.442", "O -0.617 1.207 -2.662", "O -2.760 -0.599 -2.540", "H -1.197 1.063 2.779", "H -0.833 1.653 -0.996", "H -3.167 -0.229 -0.890", "H 0.396 -4.138 1.725", "H 2.716 -3.539 1.422", "H 1.377 -2.401 3.080", "H 3.781 -0.242 -0.215", "H 2.498 1.031 1.509", "H 2.085 1.448 -0.925", "H -0.676 -3.074 -2.302", "H 1.794 -3.468 -2.216", "H 0.902 -1.354 -3.191", "H 0.959 0.996 3.329", "H 0.432 2.359 2.811", "H -0.075 2.932 0.843", "H -0.028 4.280 1.612", "H 0.233 0.762 -2.819", "H -0.650 1.933 -3.306", "H -2.392 -1.495 -2.591", "H -1.995 -0.005 -2.713"]}, "run_times": ["search by a learned potential (OrbMol-v2) plus a model of solvation (33 atoms): 1,069 s on 32 vCPUs (AMD EPYC).", "convergence of saddles, with the descents to their ends, by B3LYP-D4 in C-PCM water, in PySCF, 5 runs (33 atoms): 1,354 to 1,867 s each on 16 vCPUs (AMD EPYC, Intel Xeon).", "relaxation of the lowest candidates by B3LYP-D4 in C-PCM water, in PySCF, 3 runs (33 atoms): 780 to 1,515 s each on 16 vCPUs (AMD EPYC, Intel Xeon).", "vibrations by B3LYP-D4 in C-PCM water, in PySCF, 5 runs (33 atoms): 1,262 to 2,447 s each on 32 vCPUs (AMD EPYC, Intel Xeon).", "def2-TZVPD single points in PySCF, in four functionals in SMD water, and in ωB97M-V also in C-PCM and a vacuum, 7 runs (33 atoms): 852 to 1,596 s each on 8 vCPUs (AMD EPYC, Intel Xeon).", "search by a learned potential (OrbMol-v2) plus a model of solvation, 3 runs (13 to 21 atoms): 121 to 239 s each on 16 vCPUs (AMD EPYC).", "relaxation of the lowest candidates by B3LYP-D4 in C-PCM water, in PySCF, 2 runs (20 to 21 atoms): 490 to 645 s each on 8 vCPUs (AMD EPYC).", "vibrations by B3LYP-D4 in C-PCM water, in PySCF, 2 runs (20 to 21 atoms): 478 to 686 s each on 16 vCPUs (AMD EPYC, Intel Xeon).", "relaxation of the lowest candidates by B3LYP-D4 in C-PCM water, in PySCF, 3 runs (3 to 13 atoms): 17 to 130 s each on 4 vCPUs (AMD EPYC).", "vibrations by B3LYP-D4 in C-PCM water, in PySCF, 3 runs (3 to 13 atoms): 7 to 184 s each on 4 vCPUs (AMD EPYC, Intel Xeon).", "search by a learned potential (OrbMol-v2) plus a model of solvation, 2 runs (3 to 4 atoms): 10 to 60 s each on 4 vCPUs (AMD EPYC).", "def2-TZVPD single points in PySCF, in four functionals in SMD water, and in ωB97M-V also in C-PCM and a vacuum, 5 runs (3 to 21 atoms): 18 to 909 s each on 4 vCPUs (AMD EPYC, Intel Xeon)."]}